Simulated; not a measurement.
{"material": "VH₂ on diamond(111)", "family": "contacts to diamond", "design": {"semiconductor": "diamond", "face": "(111)", "contact": "VH2", "termination": null}, "name": "VH₂ on diamond(111)", "semiconductor": "diamond", "semiconductor_face": "(111)", "contact": "VH2", "contact_structure": "relaxed from COD 1538936", "contact_space_group": "Fm-3m", "spin": "none, so any magnetic order is left out", "terminating_element": null, "segregated_element": null, "method": "Periodic cells of alternating semiconductor and contact, each with two interfaces and its own orientation of the contact, which takes the strain. The learned potential PET-MAD chose each cell's endings and arrangement. Our DFT code then relaxed all but the semiconductor's middle in r²SCAN (PAW, 480 eV). A barrier joins r²SCAN's Fermi level to the bulk's HSE06 band edges through the electrostatic potential in that middle, with spin–orbit coupling in the valence edge. It and the interface energy are means of the cell's two interfaces. The interface energy is against the bulk semiconductor and the strained contact, whose strain energy is the learned potential's, at the chemical potentials given, which are in the middle of any range that is left free, and against the pure element for any added atoms. That with no reservoir has each cell at the potentials that favour it least, of those that the two crystals allow. A relaxation has settled once its forces are under 0.12 eV/Å and the next step promises under 0.03 eV, or once they are under 0.35 eV/Å and two steps have gained under 0.03 eV.", "check_against_measurements": {"summary": "This method failed its comparison with measurements on such contacts. Against published hole barriers of 38 contacts on bare or terminated diamond, it was 0.62 eV off (root mean square), and 0.31 eV too high on average. The difference between two contacts or terminations was 0.66 eV off, which ties with the 0.67 eV of predicting none. Compounds and interface energies are unchecked. That comparison came before terminated faces were made to keep their order, and a rerun of most of those cases was no better. The calculated gap is 5.30 eV, against a measured 5.47 (as quoted by Baumann and Nemanich, Journal of Applied Physics 83, 2072, 1998). So these values are this method's, and aren't known to be a real contact's.", "properties": {}}, "notes": ["with one cell, the barrier is that of the arrangement found, and another search could give a different one", "every interface is clean and at 0 K; the search lets the outer 3 to 4 Å of each crystal mix, which for a reactive metal can take up most or all of the contact, as that may be only 11 Å thick", "the search is short and can miss the lowest arrangement, and the barriers have no image lowering or band bending", "the k-mesh is shifted to leave out the zone's centre, so states at a band's very edge aren't sampled; a negative barrier means that the Fermi level lies in the band, and its size is rough", "VASP supplied the band edges' small steps from the k-mesh to the true extrema, and the spin–orbit shift"], "caution": "Some of these results are doubtful; see the notes after them.", "electron_barrier_eV": 4.82, "hole_barrier_eV": 0.48, "hse06_band_gap_eV": 5.3, "interface_energy_J_per_m2": 0.53, "interface_energy_with_no_reservoir_J_per_m2": 1.05, "values_are": "means over the cells", "cells_without_a_result": 0, "barrier_standard_error_eV": 0.14, "barrier_standard_error_is": "from the 0.14 eV by which such a contact's cells usually scatter", "chemical_potentials_against_the_elements_eV": {"C": 0.0, "V": -0.35, "H": -0.18}, "cells": [{"contact_face": "(111)", "contact_strains_percent": [-1.8, -1.8], "area_angstrom2": 22.0, "formula": "C80H38V15", "electron_barrier_eV": 4.82, "hole_barrier_eV": 0.48, "interface_energy_J_per_m2": 0.53, "rough_electron_barriers_at_the_semiconductors_upper_and_lower_faces_from_the_field_in_its_middle_eV": [4.75, 4.89], "k_mesh": [6, 6, 1], "largest_force_eV_per_angstrom": 0.224, "relaxation_settled": true, "thickest_mixed_layer_angstrom": 0.0, "contact_atoms": 53, "contact_atoms_over_3.6_angstrom_from_the_semiconductors": 45, "structure_from_the_learned_potential": {"lattice_angstrom": [[5.035, 0.0, 0.0], [-2.518, 4.361, 0.0], [0.171, 0.911, 37.957]], "species": ["H", "H", "H", "V", "V", "V", "H", "H", "H", "H", "H", "H", "H", "C", "C", "C", "C", "C", "C", "C", "C", "C", "C", "C", "C", "C", "C", "C", "C", "C", "C", "C", "C", "C", "C", "C", "C", "C", "C", "C", "C", "C", "C", "C", "C", "C", "C", "C", "C", "C", "C", "C", "C", "C", "C", "C", "C", "C", "C", "C", "C", "C", "C", "C", "C", "C", "C", "C", "C", "C", "C", "C", "C", "C", "C", "C", "C", "C", "C", "C", "C", "C", "C", "C", "C", "C", "C", "C", "C", "C", "C", "C", "C", "H", "H", "H", "H", "H", "H", "H", "V", "V", "V", "H", "H", "H", "H", "H", "H", "V", "V", "V", "H", "H", "H", "H", "H", "H", "V", "V", "V", "H", "H", "H", "H", "H", "H", "V", "V", "V", "H", "H", "H"], "cartesian_positions_angstrom": [[4.198, -0.0, -13.597], [-0.839, 2.907, -13.597], [1.681, 1.455, -13.597], [2.52, 2.907, -13.012], [0.003, 1.453, -13.025], [2.52, -0.001, -13.025], [0.843, 0.005, -12.223], [0.836, 2.908, -12.224], [3.36, 1.45, -12.224], [3.769, 0.718, -9.547], [1.255, 0.72, -9.548], [0.013, 2.92, -9.549], [2.528, 2.9, -9.548], [3.779, 0.727, -8.447], [0.002, 2.908, -8.448], [1.26, 0.726, -8.448], [2.519, 2.907, -8.448], [2.52, 1.452, -7.96], [0.002, 1.453, -7.959], [-1.257, 3.632, -7.959], [1.261, 3.633, -7.958], [2.518, 1.451, -6.415], [-1.257, 3.633, -6.414], [0.002, 1.454, -6.42], [1.258, 3.632, -6.412], [0.0, 4.359, -5.908], [2.519, 4.36, -5.908], [1.26, 2.178, -5.907], [-1.258, 2.179, -5.907], [1.259, 2.176, -4.366], [0.002, -0.001, -4.367], [-1.257, 2.178, -4.368], [2.518, -0.001, -4.366], [1.26, 0.724, -3.85], [0.001, 2.904, -3.851], [3.778, 0.726, -3.85], [2.52, 2.904, -3.854], [1.259, 0.727, -2.313], [0.0, 2.907, -2.313], [3.777, 0.727, -2.313], [2.518, 2.907, -2.313], [2.518, 1.454, -1.799], [1.259, 3.634, -1.799], [0.0, 1.454, -1.799], [-1.259, 3.634, -1.799], [2.518, 1.454, -0.257], [1.259, 3.634, -0.257], [0.0, 1.454, -0.257], [-1.259, 3.634, -0.257], [-1.259, 2.18, 0.257], [-2.518, 4.361, 0.257], [1.259, 2.18, 0.257], [0.0, 4.361, 0.257], [-1.259, 2.18, 1.799], [-2.518, 4.361, 1.799], [1.259, 2.18, 1.799], [0.0, 4.361, 1.799], [0.0, 2.907, 2.313], [1.259, 0.727, 2.313], [2.518, 2.907, 2.313], [3.777, 0.727, 2.313], [0.002, 2.908, 3.85], [1.26, 0.727, 3.85], [2.517, 2.908, 3.85], [3.778, 0.726, 3.852], [1.26, 3.634, 4.365], [2.519, 1.454, 4.359], [0.001, 1.455, 4.36], [-1.258, 3.633, 4.362], [1.263, 3.631, 5.903], [2.52, 1.452, 5.898], [0.004, 1.452, 5.9], [-1.256, 3.634, 5.9], [1.263, 2.178, 6.414], [-1.256, 2.179, 6.409], [2.521, 4.36, 6.415], [0.003, 4.359, 6.414], [1.262, 2.18, 7.95], [-1.257, 2.179, 7.948], [0.003, 4.36, 7.951], [-2.516, 4.359, 7.952], [1.261, 0.727, 8.465], [0.003, 2.906, 8.462], [2.52, 2.906, 8.465], [3.779, 0.725, 8.467], [1.264, 0.726, 10.014], [0.005, 2.904, 10.011], [2.523, 2.905, 10.014], [3.782, 0.725, 10.016], [-1.254, 3.632, 10.497], [0.005, 1.452, 10.5], [1.263, 3.631, 10.5], [2.522, 1.452, 10.502], [-1.26, 3.633, 11.593], [0.012, 1.46, 11.596], [1.254, 3.64, 11.6], [2.516, 1.457, 11.602], [3.525, 2.362, 14.437], [1.006, 0.909, 14.439], [1.006, 3.819, 14.441], [1.844, 2.364, 15.238], [4.362, 0.911, 15.244], [-0.673, 3.818, 15.244], [2.682, 3.817, 15.811], [0.166, 2.364, 15.811], [2.682, 0.913, 15.811], [1.844, 2.368, 16.989], [-0.674, 3.822, 16.993], [4.362, 0.915, 16.992], [2.682, 3.823, 17.633], [2.682, 0.917, 17.633], [0.166, 2.37, 17.633], [1.005, 0.914, 18.262], [3.523, 2.368, 18.262], [1.005, 3.822, 18.263], [2.684, 3.822, 19.453], [2.685, 0.915, 19.453], [0.167, 2.369, 19.453], [1.005, 0.918, 20.083], [3.523, 2.372, 20.083], [1.005, 3.825, 20.083], [1.845, 2.369, 20.713], [-0.672, 3.823, 20.713], [4.363, 0.916, 20.713], [1.01, 0.917, 21.902], [3.527, 2.369, 21.902], [1.008, 3.824, 21.902], [1.848, 2.374, 22.531], [-0.671, 3.826, 22.531], [4.366, 0.918, 22.53], [2.687, 3.824, 23.18], [2.687, 0.917, 23.176], [0.17, 2.371, 23.176]]}, "structure_relaxed_in_r2scan": {"lattice_angstrom": [[5.035, 0.0, 0.0], [-2.518, 4.361, 0.0], [0.174, 0.908, 37.957]], "species": ["H", "H", "H", "V", "V", "V", "H", "H", "H", "H", "H", "H", "H", "C", "C", "C", "C", "C", "C", "C", "C", "C", "C", "C", "C", "C", "C", "C", "C", "C", "C", "C", "C", "C", "C", "C", "C", "C", "C", "C", "C", "C", "C", "C", "C", "C", "C", "C", "C", "C", "C", "C", "C", "C", "C", "C", "C", "C", "C", "C", "C", "C", "C", "C", "C", "C", "C", "C", "C", "C", "C", "C", "C", "C", "C", "C", "C", "C", "C", "C", "C", "C", "C", "C", "C", "C", "C", "C", "C", "C", "C", "C", "C", "H", "H", "H", "H", "H", "H", "H", "V", "V", "V", "H", "H", "H", "H", "H", "H", "V", "V", "V", "H", "H", "H", "H", "H", "H", "V", "V", "V", "H", "H", "H", "H", "H", "H", "V", "V", "V", "H", "H", "H"], "cartesian_positions_angstrom": [[4.185, 0.011, -13.609], [-0.85, 2.918, -13.609], [1.668, 1.465, -13.609], [2.507, 2.918, -13.043], [-0.011, 1.464, -13.044], [2.507, 0.01, -13.044], [0.828, 0.011, -12.198], [0.829, 2.919, -12.198], [3.346, 1.466, -12.198], [3.786, 0.728, -9.558], [1.251, 0.726, -9.56], [-0.004, 2.903, -9.558], [2.523, 2.911, -9.562], [3.778, 0.725, -8.456], [0.002, 2.906, -8.456], [1.258, 0.727, -8.459], [2.516, 2.908, -8.459], [2.518, 1.453, -7.972], [0.001, 1.453, -7.968], [-1.258, 3.634, -7.975], [1.259, 3.634, -7.964], [2.516, 1.454, -6.427], [-1.262, 3.635, -6.427], [-0.0, 1.452, -6.419], [1.261, 3.634, -6.418], [-0.001, 4.36, -5.909], [2.519, 4.36, -5.907], [1.26, 2.179, -5.908], [-1.26, 2.181, -5.912], [1.258, 2.183, -4.367], [-0.002, -0.001, -4.368], [-1.26, 2.183, -4.37], [2.518, -0.002, -4.367], [1.258, 0.725, -3.857], [-0.0, 2.907, -3.851], [3.777, 0.726, -3.856], [2.518, 2.908, -3.853], [1.259, 0.727, -2.313], [0.0, 2.907, -2.313], [3.777, 0.727, -2.313], [2.518, 2.907, -2.313], [2.518, 1.454, -1.799], [1.259, 3.634, -1.799], [0.0, 1.454, -1.799], [-1.259, 3.634, -1.799], [2.518, 1.454, -0.257], [1.259, 3.634, -0.257], [0.0, 1.454, -0.257], [-1.259, 3.634, -0.257], [-1.259, 2.18, 0.257], [-2.518, 4.361, 0.257], [1.259, 2.18, 0.257], [0.0, 4.361, 0.257], [-1.259, 2.18, 1.799], [-2.518, 4.361, 1.799], [1.259, 2.18, 1.799], [0.0, 4.361, 1.799], [0.0, 2.907, 2.313], [1.259, 0.727, 2.313], [2.518, 2.907, 2.313], [3.777, 0.727, 2.313], [-0.0, 2.908, 3.854], [1.258, 0.727, 3.852], [2.516, 2.908, 3.854], [3.776, 0.727, 3.854], [1.259, 3.635, 4.37], [2.518, 1.452, 4.366], [-0.0, 1.453, 4.365], [-1.258, 3.635, 4.37], [1.258, 3.634, 5.91], [2.518, 1.452, 5.906], [-0.001, 1.453, 5.907], [-1.258, 3.633, 5.91], [1.261, 2.178, 6.422], [-1.259, 2.179, 6.42], [2.519, 4.36, 6.422], [-0.0, 4.36, 6.426], [1.257, 2.18, 7.964], [-1.257, 2.178, 7.96], [0.002, 4.358, 7.967], [-2.52, 4.36, 7.963], [1.26, 0.724, 8.479], [-0.003, 2.905, 8.481], [2.522, 2.905, 8.475], [3.778, 0.727, 8.475], [1.26, 0.724, 10.026], [0.001, 2.905, 10.027], [2.519, 2.905, 10.022], [3.778, 0.725, 10.023], [-1.259, 3.631, 10.515], [-0.0, 1.45, 10.517], [1.262, 3.633, 10.509], [2.521, 1.452, 10.51], [-1.258, 3.629, 11.616], [-0.001, 1.447, 11.618], [1.265, 3.629, 11.611], [2.523, 1.45, 11.612], [3.514, 2.368, 14.381], [0.997, 0.912, 14.381], [0.995, 3.82, 14.382], [1.836, 2.368, 15.229], [4.354, 0.914, 15.228], [-0.682, 3.822, 15.23], [2.675, 3.821, 15.793], [0.157, 2.367, 15.793], [2.675, 0.914, 15.793], [1.838, 2.371, 16.982], [-0.68, 3.825, 16.982], [4.356, 0.918, 16.982], [2.677, 3.824, 17.616], [2.677, 0.917, 17.616], [0.16, 2.371, 17.616], [0.998, 0.916, 18.248], [3.516, 2.37, 18.248], [0.998, 3.823, 18.248], [2.678, 3.826, 19.43], [2.678, 0.919, 19.431], [0.16, 2.372, 19.431], [0.999, 0.918, 20.071], [3.517, 2.371, 20.071], [0.999, 3.825, 20.071], [1.838, 2.37, 20.711], [-0.68, 3.824, 20.711], [4.356, 0.917, 20.711], [1.0, 0.919, 21.893], [3.518, 2.373, 21.893], [1.0, 3.826, 21.893], [1.839, 2.372, 22.526], [-0.679, 3.826, 22.526], [4.357, 0.918, 22.526], [2.678, 3.825, 23.16], [2.678, 0.918, 23.16], [0.16, 2.371, 23.16]]}}], "notes_on_the_results": {"notes": ["at hole barriers under 0.59 eV the Fermi level is inside r²SCAN's own valence band, whose holes may hold the barrier up", "the search could add or remove atoms at the chemical potentials given, as if from a reservoir, and the interface energy includes what that gained; had the two crystals been their only source, with pure elements left over, the same cells would give 1.05 J/m², or less if those elements reacted in turn"]}, "run_times": ["structure search with the learned potential PET-MAD, 2 runs (133 to 150 atoms): 1,019 to 1,131 s each on 16 vCPUs (AMD EPYC).", "r²SCAN relaxation in our DFT code (133 atoms): 187 s on 16 vCPUs (Intel Xeon).", "r²SCAN single point in our DFT code (133 atoms): 114 s on 16 vCPUs (AMD EPYC)."]}